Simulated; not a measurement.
{"formula": "AlVO4", "space_group": "I-4", "property": "electric field gradients and quadrupole couplings", "method": {"name": "r²SCAN", "program": "dft", "known_error": "In our tests on 74 crystals, 83 quadrupole couplings of various elements lay typically 10% from the measured ones, and within 25% four times in five, though small ones can be far off."}, "notes": ["The gradients are for atoms at rest. Vzz is the tensor's principal value of largest size. A coupling is the size of eQVzz/h, for the isotope's tabulated quadrupole moment Q (Stone, IAEA, INDC(NDS)-0833, 2021).", "The remaining notes are on the crystal's structure and ground state.", "In our tests on thirteen oxides of pentavalent V, the gap in r²SCAN was from 13% narrower than the measured one to 30% wider, and more often wider."], "caution": "The crystal's structure or ground state is in some doubt; see the notes after the results.", "structure": {"cell": {"a": 5.547, "c": 7.937}, "sites": [["Al", "2a", 0, 0, 0], ["V", "2c", 0, 0.5, 0.25], ["O", "8g", 0.0439, 0.2536, 0.1267]], "relaxed_in": "r²SCAN", "starting_structure": "a calculated one from the Alexandria database"}, "values": {"sites": {"Al": {"Vzz_1e21_V_per_m2": 0.0}, "V": {"Vzz_1e21_V_per_m2": -0.128, "asymmetry": 0.0, "isotope": "51V", "quadrupole_coupling_size_MHz": 0.161, "highest_NQR_line_MHz": 0.035}, "O": {"Vzz_1e21_V_per_m2": 4.22, "asymmetry": 0.08, "isotope": "17O", "quadrupole_coupling_size_MHz": 2.61, "highest_NQR_line_MHz": 0.782}}}, "ground_state": {"method": "r²SCAN", "program": "dft", "energy_above_hull_meV_per_atom": 40, "magnetic_order": "none"}, "notes_on_the_results": {"notes": ["At Al, Vzz is under 0.005 in size, and is counted as zero.", "The remaining notes are on the crystal's structure and ground state.", "The crystal lies 40 meV per atom above another structure of this formula, one from the Materials Project in space group P-1."]}, "run_times": {"this_property": ["r²SCAN single point with electric field gradients (6 atoms, 300 k-points): 6 s on 4 vCPUs (AMD EPYC)."]}}